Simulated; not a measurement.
{"formula": "YBi3O4Cl4", "space_group": "Pmm2", "property": "refractive index and optical absorption", "method": {"name": "r²SCAN+rVV10 by independent particles, moved to HSE06's gap, without excitons, local fields, phonons or spin–orbit coupling", "program": "dft", "known_error": "In our tests on 54 crystals with direct gaps over 1.2 eV, it missed the refractive index measured below the gap by 3% on average, while Abbe numbers were about a quarter too high, and absorption near the edge was often only half the measured."}, "notes": ["If p, d or f levels of Bi form a band edge, spin–orbit coupling mixes them, which can brighten a weak or forbidden transition, though not one that parity forbids, and can shrink the spread between polarisations.", "The onsets share the error of HSE06's gap. In our tests on 56 compounds of Tl, Pb or Bi, HSE06 without spin–orbit coupling missed the measured gap by 0.5 eV on average, and was usually too wide.", "Coordinates of k are in the reciprocal axes of the conventional cell.", "The remaining notes are on the crystal's structure and ground state.", "Without spin–orbit coupling, a wide gap in r²SCAN+rVV10 of an oxide of Bi is typically within about 10% of the measured edge of absorption.", "With spin–orbit coupling a gap in r²SCAN+rVV10 is usually too narrow, so it needn't be nearer the real one than the gap without."], "caution": "Some of these results are doubtful; see the notes after them.", "structure": {"cell": {"a": 3.849, "b": 7.765, "c": 7.338}, "sites": [["Y", "1a", 0, 0, 0], ["Bi", "1b", 0, 0.5, -0.003], ["Bi", "2h", 0.5, 0.2464, 0.663], ["O", "1c", 0.5, 0, 0.8292], ["O", "1d", 0.5, 0.5, 0.8341], ["O", "2g", 0, 0.2525, 0.834], ["Cl", "1a", 0, 0, 0.4747], ["Cl", "1b", 0, 0.5, 0.4726], ["Cl", "2h", 0.5, 0.2244, 0.1757]], "relaxed_in": "r²SCAN+rVV10", "starting_structure": "a calculated one, made by putting other elements into a structure from the Materials Project or the Crystallography Open Database and relaxing it with the learned potential PET-OMat"}, "values": {"refractive_index_at_long_wavelengths": 2.24, "electronic_permittivity": 5.02, "refractive_index_at_589_nm": 2.31, "refractive_index_at_589_nm_by_polarisation": {"along a": 2.35, "along b": 2.36, "along c": 2.22}, "birefringence_at_long_wavelengths": 0.127, "birefringence_at_589_nm": 0.139, "abbe_number": 25, "onset_of_direct_absorption_at_1_per_μm_eV": 4.23, "onset_above_band_gap_eV": 0.41, "onset_of_direct_absorption_at_10_per_μm_eV": 5.2, "direct_absorption_at_589_nm_per_μm": 0, "efficiency_of_an_ideal_solar_cell_0.5_μm_thick_by_direct_absorption_percent": 0.0}, "ground_state": {"method": "r²SCAN+rVV10", "program": "dft", "energy_above_hull_meV_per_atom": 1, "magnetic_order": "none"}, "notes_on_the_results": {"notes": ["Every transition is moved up by 0.60 eV, which makes the least direct gap 3.82 eV, as in HSE06. That is also its band gap.", "The transition across r²SCAN+rVV10's least direct gap, at the zone-boundary point k = (0, 0, 0.5), is weak: its Kane energy 2|p|²/m is 0.07 eV, as a mean over polarisations (0.00 along a, 0.22 along b and 0.00 along c). The first transition at that point whose mean Kane energy is 1 eV or more lies 0.29 eV higher.", "Direct absorption that is under 1 per μm, but can still matter in a thick piece, begins at the least direct gap of 3.82 eV.", "Some polarisation reaches 1 per μm at 4.12 eV, and at 4.71 eV all of them do, a spread of 0.59 eV. By axis, it is first reached at 4.71 eV along a, 4.68 eV along b and 4.12 eV along c.", "Up to 11 eV, the mean ε₂, smoothed by 0.1 eV, has a peak of 11 at 6.4 eV.", "Spin–orbit coupling, which is left out, narrows the least direct gap by 0.45 eV, and may move the onsets by as much.", "The remaining notes are on the crystal's structure and ground state.", "The crystal's strongest bonds, judged by their lengths, formed layers before its relaxation, and now form a three-dimensional network."]}, "run_times": {"this_property": ["HSE06 single point with band energies (12 atoms, 45 k-points, bands at 5 k-points): 12 s on 16 vCPUs (AMD EPYC).", "r²SCAN+rVV10 single point with independent-particle optics (12 atoms, 72 k-points, 103 bands, k·p interpolation between the k-points): 2.1 min on 4 vCPUs (Intel Xeon).", "r²SCAN+rVV10 single point with independent-particle optics (12 atoms, 72 k-points, 1 k-point for the optics, 27 empty bands): 62 s on 4 vCPUs (Intel Xeon).", "Together these used 16 vCPU-minutes."]}}